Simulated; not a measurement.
{"formula": "BiTeCl", "space_group": "P6_3mc", "property": "the gap and the moments in a hybrid functional", "method": {"name": "a hybrid functional, starting from the crystal as relaxed in r²SCAN+rVV10", "program": "dft", "settings": {"hybrid": "B3LYP"}, "run_in": "B3LYP", "as_run": ["The DFT code calculated the crystal as relaxed in r²SCAN+rVV10, with no atom moved, in B3LYP, which has 20% exact exchange at every range, with parameters fitted to molecules."], "in_general": "Bands and any moments are made self-consistent in the hybrid from the ground state's magnetic order, with atoms held and without spin–orbit coupling. The less a crystal screens, the more exact exchange it needs. In our tests against 125 nonmagnetic solids' measured gaps, HSE06 was mostly nearer where PBE0 gave under 5 eV, which averaged 0.5 too wide. PBE0 was nearer above. Beyond 6.5 eV both fell short. The DFT code gives the levels and the moments, and our own scripts find the band edges among them.", "caveats": ["Spin–orbit coupling, which is left out, may narrow this gap. In our tests on 266 insulators with bismuth, pooled over methods from PBE and r²SCAN to hybrids and G₀W₀, it took 0.45 eV off the gap in the median, and up to 1.7."]}, "notes": ["The DFT code calculated the crystal as relaxed in r²SCAN+rVV10, with no atom moved, in B3LYP, which has 20% exact exchange at every range, with parameters fitted to molecules."], "structure": {"cell": {"a": 4.257, "c": 12.628}, "sites": [["Bi", "2b", "1/3", "2/3", 0], ["Te", "2b", "1/3", "2/3", 0.3619], ["Cl", "2a", 0, 0, 0.1324]], "relaxed_in": "r²SCAN+rVV10", "starting_structure": "a calculated one from the Materials Project"}, "values": {"band_gap_by_B3LYP_in_eV": 2.19}, "notes_on_the_results": {"notes": ["Band gap (B3LYP): 2.19 eV, indirect, from a point near k = (0.03, 0.02, 0) to Γ. At their nearest, the two edges' k-points lie 0.09 Å⁻¹ apart. The least direct gap is 2.22 eV, at Γ. Spin–orbit coupling, which is left out, may narrow this gap. In our tests on 266 insulators with bismuth, pooled over methods from PBE and r²SCAN to hybrids and G₀W₀, it took 0.45 eV off the gap in the median, and up to 1.7. r²SCAN+rVV10's own gap is 1.51 eV, and its least direct gap is 1.53 eV. Here k is in the reciprocal axes of the conventional cell."]}, "run_times": {"this_calculation": ["B3LYP single point with band energies (6 atoms, 54 k-points, bands at 2 k-points): 36 s on 16 vCPUs (Intel Xeon)."]}}